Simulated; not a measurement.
{"formula": "TlBaVS4", "space_group": "P2_1/m", "property": "spin–orbit splittings at the band edges", "method": {"name": "r²SCAN with spin–orbit coupling", "program": "dft", "known_error": "In our tests on 11 semiconductors with no atom heavier than tellurium, r²SCAN's split-off energies were typically 5% under the measured ones (in Carrier and Wei, arXiv:cond-mat/0403409), while its gaps are usually too narrow, and its spin splittings have had only one test against measurement (Sakano et al., arXiv:1205.3005)."}, "notes": ["The bands, and so the gap, were made self-consistent with spin–orbit coupling, with no atom moved.", "The crystal has an inversion, which with time reversal keeps every level twofold, so no band's spins are split.", "Coordinates of k are in the reciprocal axes of the conventional cell.", "The remaining notes are on the crystal's structure and ground state.", "The gap in r²SCAN+rVV10 is typically 20 to 30% too narrow, by our tests."], "structure": {"cell": {"a": 6.699, "b": 6.687, "c": 8.938, "beta": 108.2}, "sites": [["Tl", "2e", 0.1961, 0.25, 0.425], ["Ba", "2e", 0.2774, 0.25, 0.9676], ["V", "2e", 0.682, 0.25, 0.7819], ["S", "2e", 0.8363, 0.25, 0.0347], ["S", "2e", 0.9023, 0.25, 0.6544], ["S", "4f", 0.5205, 0.0034, 0.2785]], "relaxed_in": "r²SCAN+rVV10", "starting_structure": "a calculated one from the Alexandria database"}, "values": {"r²SCAN_gap_without_the_coupling_eV": 1.76, "r²SCAN_gap_with_the_coupling_eV": 1.75, "valence_top_at": "zone-boundary point k = (0.5, 0, 0)", "conduction_bottom_at": "Γ", "valence_spin_splitting_meV": 0, "valence_spin_splitting_coefficient_α_eV_Å": 0, "conduction_spin_splitting_meV": 0, "conduction_spin_splitting_coefficient_α_eV_Å": 0}, "ground_state": {"method": "r²SCAN+rVV10", "program": "dft", "energy_above_hull_meV_per_atom": 0, "magnetic_order": "none"}, "notes_on_the_results": {"notes": ["Without the coupling, neither edge is a threefold level that lies clear of the other bands, so no split-off energy is given."]}, "run_times": {"this_property": ["r²SCAN single point, 2 runs (14 atoms): 12 s (24 k-points) and 31 s (96 k-points) on 4 vCPUs (Intel Xeon).", "r²SCAN single point with band energies (14 atoms, 24 k-points, bands at 84 k-points): 14 s on 16 vCPUs (Intel Xeon).", "r²SCAN single point with band energies, 3 runs (14 atoms, 24 k-points): from 22 s (bands at 10 k-points) to 31 s (bands at 31 k-points) on 4 vCPUs (Intel Xeon), summing to 77 s.", "r²SCAN+SOC single point with band energies (14 atoms, 24 k-points, with a search for the band edges over many further k-points): 29 s on 16 vCPUs (Intel Xeon).", "Together these used 19 vCPU-minutes."]}}